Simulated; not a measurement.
{"formula": "CaPbO3", "space_group": "Pnma", "property": "Seebeck coefficient against doping and temperature", "of": {"carriers": "holes"}, "method": {"name": "Boltzmann equation at a constant relaxation time, on HSE06's bands with spin–orbit coupling, as our own script fitted them to its levels and r²SCAN's", "program": "The DFT code and BoltzTraP2 26.3.1", "known_error": "In our only tests with gaps over 1 eV in r²SCAN, on three oxides and TiCoSb, whose gaps reach 2.2 eV, it fell short of all 14 measured coefficients, typically by a third. Our checks add no k-points between the lines that a note describes, so a value can occasionally be off by several times what they show, above all where many bands cross near an edge, as in a supercell."}, "notes": ["Each mass is that of one parabolic band with as many holes and the same conductivity or Seebeck coefficient.", "The values without an axis are for grains of all orientations side by side.", "While one sign of carrier conducts, the coefficient depends on how the relaxation time changes with energy, and not on its length. The second set of values has scattering in proportion to the density of states, which in doped crystals missed measurements by more, nearly always falling short, and sometimes had the wrong sign.", "Doping only moves the Fermi level in the static crystal's bands, which is crude at 10²¹ per cm³. Phonon drag and polarons are left out, and whether the crystal can be so doped or so heated isn't calculated.", "The remaining notes are on the crystal's structure and ground state.", "A real form can lie above another if it is made at high pressure or temperature. DFT can also misrank two forms, as r²SCAN puts rutile above anatase, and hcp Co above bcc.", "The gap in r²SCAN is typically 20 to 30% too narrow, by our tests."], "caution": "Some of these results are doubtful; see the notes after them.", "values": {"net_doping_per_cm3": [1e+18, 1e+19, 1e+20, 1e+21], "seebeck_coefficient_microvolt_per_K": {"300 K": [575, 381, 216, 107], "600 K": [730, 532, 339, 166], "900 K": [786, 588, 391, 201]}, "seebeck_coefficient_with_scattering_by_density_of_states_microvolt_per_K": {"300 K": [472, 276, 101, 54], "600 K": [606, 409, 221, 95], "900 K": [688, 491, 297, 132]}, "seebeck_coefficient_by_axis_microvolt_per_K": {"a": {"300 K": [556, 361, 192, 90], "600 K": [700, 502, 311, 145], "900 K": [762, 564, 367, 181]}, "b": {"300 K": [710, 516, 342, 140], "600 K": [805, 606, 407, 202], "900 K": [830, 632, 433, 231]}, "c": {"300 K": [565, 370, 201, 96], "600 K": [709, 511, 319, 149], "900 K": [767, 569, 372, 184]}}, "conductivity_over_relaxation_time_1e18_per_ohm_m_s": {"300 K": [0.026, 0.26, 2.4, 21], "600 K": [0.021, 0.21, 2.1, 20], "900 K": [0.019, 0.18, 1.8, 17]}, "conductivity_over_relaxation_time_by_axis_1e18_per_ohm_m_s": {"a": {"300 K": [0.043, 0.42, 3.8, 26], "600 K": [0.029, 0.28, 2.7, 22], "900 K": [0.022, 0.22, 2.1, 19]}, "b": {"300 K": [0.0081, 0.083, 1.0, 20], "600 K": [0.017, 0.17, 1.7, 21], "900 K": [0.019, 0.19, 1.9, 20]}, "c": {"300 K": [0.027, 0.26, 2.4, 18], "600 K": [0.019, 0.19, 1.9, 16], "900 K": [0.015, 0.15, 1.5, 13]}}, "undoped_seebeck_coefficient_microvolt_per_K": {"900 K": -497}, "undoped_seebeck_coefficient_with_scattering_by_density_of_states_microvolt_per_K": {"900 K": -951}, "undoped_seebeck_coefficient_by_axis_microvolt_per_K": {"a": {"900 K": -476}, "b": {"900 K": -479}, "c": {"900 K": -545}}, "undoped_conductivity_over_relaxation_time_1e18_per_ohm_m_s": {"900 K": 0.0002}, "undoped_conductivity_over_relaxation_time_by_axis_1e18_per_ohm_m_s": {"a": {"900 K": 0.00023}, "b": {"900 K": 0.0002}, "c": {"900 K": 0.00018}}, "undoped_carriers_of_each_sign_per_cm3": {"900 K": 2500000000000000.0}, "fermi_level_below_the_valence_band_top_eV": {"300 K": [-0.1, -0.04, 0.03, 0.14], "600 K": [-0.28, -0.16, -0.04, 0.11], "900 K": [-0.49, -0.31, -0.13, 0.07]}, "conductivity_mass_in_electron_masses": {"300 K": [1.1, 1.1, 1.2, 1.3], "600 K": [1.3, 1.3, 1.3, 1.4], "900 K": [1.5, 1.5, 1.5, 1.6]}, "seebeck_mass_in_electron_masses": {"300 K": [1.9, 1.9, 2.4, 3.9], "600 K": [3.1, 3.1, 3.2, 3.6], "900 K": [3.2, 3.2, 3.2, 3.2]}, "highest_power_factor_over_relaxation_time_1e10_W_per_m_K2_s": {"300 K": 25, "600 K": 54, "900 K": 70}, "doping_at_that_power_factor_per_cm3": {"300 K": 9e+20, "600 K": 1e+21, "900 K": 1e+21}, "seebeck_coefficient_at_that_power_factor_microvolt_per_K": {"300 K": 116, "600 K": 166, "900 K": 201}, "gap_of_these_bands_eV": 1.7}, "structure": {"cell": {"a": 5.91, "b": 8.172, "c": 5.664}, "sites": [["Ca", "4c", 0.0607, 0.25, 0.4819], ["Pb", "4a", 0, 0, 0], ["O", "4c", 0.4406, 0.25, 0.6267], ["O", "8d", 0.1953, 0.5666, 0.6904]], "relaxed_in": "r²SCAN", "starting_structure": "a calculated one from the Materials Project"}, "ground_state": {"method": "r²SCAN", "program": "dft", "energy_above_hull_meV_per_atom": 17, "magnetic_order": "none"}, "notes_on_the_results": {"notes": ["The bands are r²SCAN's, corrected by a fit to HSE06's own levels at 38 k-points. Near the edges the fit misses a point that is left out of it by about 8 meV, on average.", "The bands have a gap of 1.70 eV, against a gap of 1.21 eV in r²SCAN with spin–orbit coupling.", "Within 0.3 eV of their top, the valence bands have maxima at Γ (one valley), at the zone-boundary point k = (0, 0.5, 0) (one valley, 0.08 eV lower), at the zone-boundary point k = (0.5, 0, 0.5) (one valley, shared by 2 bands, 0.10 eV lower) and at Γ (one valley, 0.22 eV lower). Here k is in the reciprocal axes of the conventional cell. Valleys with a barrier of under 15 meV between them count as one. Where two bands cross, the interpolation can make the crossing look like a valley.", "The sums count the calculated bands' states within 1.2 eV of the band edges, with BoltzTraP2's limit on the Fermi function's argument (fd._FD_XMAX) set to 60. For the second set, our script finds the mean squared velocity at each energy in bins of 0.005 meV, on up to eight randomly shifted k-meshes.", "BoltzTraP2 interpolated the bands from 536 k-points that symmetry leaves distinct, and misses further points near the edges by about 3 meV. The crystal's lattice planes lie up to 8.2 Å apart, so each k-point near a band edge was put on a line of 12 across the zone, at right angles to those planes. As a check, the sums were repeated with lines of half as many, and with a Fourier series that is smoother from one line to the next, each time with other random shifts. That changes the given tables of Seebeck coefficients and conductivities by 4% or less, with a coefficient's size taken as at least 86 μV/K and at most 500.", "The undoped values hang on the gap, and the coefficient above all on the assumption that electrons and holes have the same relaxation time. At 900 K they hold only for a perfect crystal, since a real one's defects can outnumber so few carriers. At 300 and 600 K so few carriers cross the gap that they aren't given.", "The highest power factor is sought among the dopings of 10¹⁷ to 10²¹ per cm³ that give the coefficient the carriers' own sign, and leave the Fermi level within 0.5 eV of the gap. At 600 and 900 K it is still rising at one of those limits.", "The remaining notes are on the crystal's structure and ground state.", "The crystal lies 17 meV per atom above another structure of this formula, one from OQMD in space group R-3."]}, "run_times": {"this_property": ["r²SCAN+SOC single point with band energies, 7 runs (20 atoms, 36 k-points): from 16 s (bands at 8 k-points) to 37 s (bands at 48 k-points) on 16 vCPUs (AMD EPYC), summing to 2.9 min.", "Gaussian-process model of a hybrid's correction to the bands, 3 runs: 1 to 2 s each on 4 vCPUs (Intel Xeon), summing to 4 s.", "HSE06+SOC single point with band energies, 3 runs (20 atoms, 18 k-points, light settings): from 65 s to 87 s (both of those: bands at 9 k-points) on 32 vCPUs (AMD EPYC), summing to 4.0 min.", "r²SCAN+SOC single point with band energies, 4 runs (20 atoms, 36 k-points): from 51 s to 2.8 min (both of those: bands at 92 k-points) on 16 vCPUs (Intel Xeon), summing to 7.5 min.", "BoltzTraP2, band interpolation and Boltzmann transport, 3 runs (20 atoms, 16 bands): from 11 s (536 irreducible k-points) to 13 s (334 irreducible k-points) on 4 vCPUs (AMD EPYC), summing to 36 s.", "BoltzTraP2, band interpolation and search for valleys (20 atoms, 16 bands, 173 irreducible k-points): 2 s on 4 vCPUs (AMD EPYC).", "Together these used 4.9 vCPU-hours."]}}